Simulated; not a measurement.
{"formula": "Cu2InGaSe4", "space_group": "I-42m", "property": "piezoelectric response", "method": {"name": "r²SCAN, from the Berry phases and stresses of strained cells, the Born charges and the vibrations at Γ, at 0 K", "program": "dft", "known_error": "In our tests of r²SCAN on three crystals like wurtzite, d₃₃ was 2 to 20% from the measured one, and a soft crystal's coefficients, or those whose electrons' and atoms' parts largely cancel, can be much further off."}, "notes": ["The coefficients are the independent ones of one domain, in Voigt's notation, with x along a and y in the plane of a and b. e is for a held strain, and d for a free crystal.", "The remaining notes are on the crystal's structure and ground state.", "r²SCAN puts Cu's and Ag's filled d levels too high, so such a compound's gap is typically 0.6 to 1.1 eV too narrow, and can close."], "caution": "Some of these results are doubtful; see the notes after them.", "values": {"largest_longitudinal_e_C_per_m2": null, "largest_longitudinal_d_pC_per_N": null, "largest_shear_d_pC_per_N": null, "size_of_hydrostatic_d_pC_per_N": null, "largest_longitudinal_g_mV_m_per_N": null, "largest_thickness_coupling_k2_percent": null, "largest_shear_thickness_coupling_k2_percent": null, "largest_clamped_film_e31f_C_per_m2": null, "largest_harvesting_figure_GPa": null, "e_C_per_m2": null, "d_pC_per_N": null}, "structure": {"cell": {"a": 5.708, "c": 11.356}, "sites": [["Cu", "4d", 0, 0.5, 0.25], ["In", "2a", 0, 0, 0], ["Ga", "2b", 0, 0, 0.5], ["Se", "8i", 0.2359, 0.2359, 0.3658]], "relaxed_in": "r²SCAN", "starting_structure": "a calculated one from the Alexandria database"}, "ground_state": {"method": "r²SCAN", "program": "dft", "energy_above_hull_meV_per_atom": 5, "magnetic_order": "none"}, "notes_on_the_results": {"notes": ["The numbers that follow are only as calculated, and are too unsure to count as results. In r²SCAN the least direct gap is only 0.11 eV, under our limit of 0.3 eV, below which the response to a field may not be converged.", "Piezoelectric stress coefficients, with x along a and y in the plane of a and b: e₁₄ = −0.05 and e₃₆ = −0.03 C/m². Strain coefficients, for a free crystal, as calculated but too unsure to count: d₁₄ = −1.4 and d₃₆ = −0.7 pC/N.", "Elastic constants, with the atoms free and no field: C₁₁ = 88.9, C₁₂ = 56.5, C₁₃ = 54.5, C₃₃ = 86.8, C₄₄ = 37.4 and C₆₆ = 39.1 GPa.", "The longitudinal e is largest in size along (x, y, z) = (0.58, 0.58, 0.58), at −0.05 C/m². Of that, +0.81 comes from the electrons with the atoms held, and −0.86 from the atoms' shifts.", "A plate's most nearly longitudinal thickness vibration has a coupling k² of under 0.1%, however the plate is cut. A shear thickness vibration's k² is up to 0.1%, with the normal along the lattice's [110]. Its motion is along (x, y, z) = (0.00, 0.00, 1.00), with an e of 0.05 C/m² in size and a stiffness at zero field of 37.4 GPa. The static permittivity along that normal is 15.4.", "In a film that its substrate holds in the plane, the transverse coefficient e₃₁,f, which is the charge on its faces for a stretch in the plane, is up to 0.05 C/m² in size, with the film's normal along a. With that normal, e₃₁,f is −0.05 C/m² for a stretch along (x, y, z) = (0.00, 0.71, 0.71), against +0.05 for one across that. Of the −0.05, +0.75 comes from the electrons with the atoms held, and −0.80 from the atoms' shifts. The harvesting figure e₃₁,f²/ε is under 0.1 GPa.", "In size, the largest longitudinal d is 0.7 pC/N, along (x, y, z) = (0.58, 0.58, 0.58). The largest voltage coefficient g of a plate with electrodes on its faces, which is d over the free crystal's permittivity, both along its normal, is 5.1 mV m/N, along (x, y, z) = (0.57, 0.57, 0.59). The largest shear coefficient of any cut is 1.4 pC/N in size, with the field along a, and the shear in the plane normal to the field. The crystal isn't polar, so an equal pressure on all sides gives no polarisation.", "No total e here reaches 0.1 C/m², and two programs' values can differ by 0.02 C/m², so e and the figures that follow from it are rough."]}, "run_times": {"this_property": ["r²SCAN DFPT Γ-point phonons, permittivity and Born charges with their ground state (8 atoms, 200 k-points, 13×13×13 k-mesh for the density and further k-points of its own for the field's response): 2.2 min on 16 vCPUs (AMD EPYC).", "r²SCAN single point with Berry-phase polarisation, 3 runs (8 atoms, 8×8×8 k-mesh): 94 s to 2.1 min each on 4 vCPUs (AMD EPYC), summing to 5.7 min.", "r²SCAN single point with Berry-phase polarisation, 2 runs (8 atoms, 8×8×8 k-mesh): 64 to 89 s each on 16 vCPUs (AMD EPYC).", "Together these used 98 vCPU-minutes."]}}